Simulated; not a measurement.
{"formula": "Sn2P2Se6", "space_group": "P2_1/c", "property": "point defect", "of": {"defect": "Br on Se's site", "site": ["Se", "4e", 0.1048, 0.1881, 0.9412]}, "method": {"name": "DD-RSH-CAM supercell at one k-point, with the atoms held where r²SCAN+rVV10 left them after a search in PBEsol, and corrected for its size", "program": "VASP 6.6.1, with our DFT code for the band gap and the permittivities, and pydefect 0.10.1 for the correction", "known_error": "Seventeen donors' levels were 0.19 eV from measured ones on average, but the six deeper than 0.1 eV were 0.4 off and the worst 1.7."}, "notes": ["Charges from +1 to −1 were calculated, in a supercell of 60 atoms whose images lie 10.3 Å apart. There, at one mean-value k-point, away from Γ, VASP relaxed 13 defect structures with PBEsol, and then, with r²SCAN+rVV10, the best at each charge that the defect held. A relaxation stops, often at its first step in the second functional, once it is predicted to gain under 4 meV more in the first or 8 meV in the second, and that gain is counted. One that runs out of steps may have up to 50 meV left. The size correction (after Kumagai and Oba) uses a static permittivity of 29 to 60 by axis. Of three sites it is on the one that is lowest at a charge of +1, by 0.10 and 0.25 eV in PBEsol. Its other charges were started only there, and on another site its levels may differ.", "VASP then ran DD-RSH-CAM on four of the defect's structures and on the perfect cell, with the atoms held. Those are the states that were stable in r²SCAN or might become so, and the hybrid hasn't tested any other charge. The valence-band top is the perfect cell's highest level, moved by r²SCAN's step from its k-point to the true top, and the gap of 1.7 eV is DD-RSH-CAM's by our DFT code. These values leave out spin–orbit coupling, which narrows the ground state's gap by 0.03 eV. DD-RSH-CAM's share of exact exchange falls from 100% at short range to 10% at long range, which is the inverse of the crystal's electronic permittivity, and is half way between at 0.4 Å.", "Only the nearest neighbours are listed, so longer bonds may be left out.", "The remaining notes are on the crystal's structure and ground state.", "The gap in r²SCAN+rVV10 is typically 20 to 30% too narrow, by our tests."], "caution": "Some of these results are doubtful; see the notes after them.", "structure": {"cell": {"a": 6.852, "b": 7.673, "c": 11.909, "beta": 124.36}, "sites": [["Sn", "4e", 0.2482, 0.128, 0.2891], ["P", "4e", 0.1224, 0.6062, 0.0673], ["Se", "4e", 0.1048, 0.1881, 0.9412], ["Se", "4e", 0.2912, 0.6985, 0.9646], ["Se", "4e", 0.3783, 0.0065, 0.7669]], "relaxed_in": "r²SCAN+rVV10", "starting_structure": "a measured one from the Crystallography Open Database"}, "values": {"host_band_gap_eV": 1.72, "stable_charges": [1, -1], "transition_levels": [{"charges": "+1/-1", "above_valence_band_eV": 1.12, "below_conduction_band_eV": 0.61}]}, "ground_state": {"method": "r²SCAN+rVV10", "program": "our DFT code", "energy_above_hull_meV_per_atom": 12, "magnetic_order": "none"}, "notes_on_the_results": {"notes": ["As the Fermi level rises through the gap, the defect's charge goes from +1 to −1. (+1/−1) lies 1.12 eV above the valence-band top and 0.61 eV below the conduction-band bottom. It takes more than one electron at once (negative U), and there the charge 0 lies 0.37 eV higher.", "Counting from the valence-band top, the study from r²SCAN+rVV10's energies, in HSE06's gap of 1.7 eV, has (+1/−1) at 0.97 eV. That puts (+1/−1) 0.74 eV below HSE06's conduction-band bottom.", "At a charge of +1, it has 1 P at 2.25 Å, where Se had 1 P at 2.18 Å. At a charge of −1, it has 2 Sn at 2.71 to 3.14 Å, where Se had 1 P at 2.18 Å and 1 Sn at 2.87 Å (of which 1 P is now 3.83 Å away), and one P atom has moved 1.5 Å away from the defect's site.", "Another form of this crystal is 2 meV per atom lower, so this one may be unstable to a distortion that this supercell can't hold."]}, "run_times": {"this_property": ["Our DFT code, r²SCAN DFPT permittivity and Born charges with their ground state (20 atoms, 36 k-points, further k-points of its own for the field's response): 3.1 min on 16 vCPUs (AMD EPYC).", "Our DFT code, RPA@r²SCAN dielectric matrix at one q-point with its ground state (20 atoms, 2 k-points, 2,156 empty bands, 100 eV screening cutoff): 2.0 min on 16 vCPUs (AMD EPYC).", "Our DFT code, DD-RSH-CAM single point (20 atoms, 36 k-points): 2.5 min on 32 vCPUs (AMD EPYC).", "Our DFT code, DD-RSH-CAM's screened stand-in single point with band energies (20 atoms, 36 k-points, bands at 6 k-points): 6.6 min on 32 vCPUs (AMD EPYC).", "Our DFT code, r²SCAN single point (20 atoms, 24 k-points): 20 s on 4 vCPUs (AMD EPYC).", "Our DFT code, r²SCAN single point (20 atoms, 72 k-points): 13 s on 16 vCPUs (AMD EPYC).", "Our DFT code, r²SCAN single point with band energies, 3 runs (20 atoms, 24 k-points): from 14 s (bands at 44 k-points) to 22 s (bands at 71 k-points) on 16 vCPUs (AMD EPYC), summing to 52 s.", "Our DFT code, HSE06 single point with band energies (20 atoms, 36 k-points, bands at 6 k-points): 5.8 min on 32 vCPUs (AMD EPYC).", "Our DFT code, r²SCAN single point with band energies (20 atoms, 36 k-points, bands at 4 k-points): 24 s on 4 vCPUs (AMD EPYC).", "Our DFT code, r²SCAN DFPT Γ-point phonons, permittivity and Born charges with their ground state (20 atoms, 36 k-points, further k-points of its own for the field's response): 3.4 min on 16 vCPUs (AMD EPYC).", "Our DFT code, r²SCAN DFPT Γ-point phonons with their ground state (20 atoms, 120 k-points): 3.2 min on 16 vCPUs (AMD EPYC).", "pydefect, finite-size charge corrections, 31 runs: 2 to 3 s each on 4 vCPUs, summing to 70 s.", "Its runs, timed or not, include those on the perfect crystal, and the semilocal search for the defect's structures."]}}